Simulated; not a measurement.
{"step": "Co(Me-amd)2* + H* → Co(Me-amd)* + HMe-amd*", "abbreviations": {"HMe-amd": "N,N'-dimethylacetamidine, C4H10N2", "Me-amd": "N,N'-dimethylacetamidinate, C4H9N2"}, "face": "CoSi₂(110)", "about": "Part of a network of reactions for the thermal atomic layer deposition of CoSi2 on itself. The slab was cut from the crystal at rev-vdW-DF2's lattice (a = 5.349 Å), and is 7.6 Å thick, with its lowest 60% of atoms held and Co and Si outermost. In rev-vdW-DF2 its surface energy is 16% above that of the lowest face that was tried, (111), at chemical potentials midway between those of the film's equilibria with its two neighbouring solids. In rev-vdW-DF2's tests of this slab with Cl, CO and an adatom, a finer k-mesh than the energies' moved an energy of adsorption by up to 0.03 eV (1.8%), a wider cell (where the site was the same) by 0.02 eV (1.3%), and more held layers by 0.03 eV (1.8%), where the percentages are of those energies' mean size.", "method": "Plane-wave PAW DFT in our DFT code. rev-vdW-DF2 made the structures and vibrations, from starts that learned potentials proposed, and r²SCAN+rVV10, optB88-vdW and RPBE are single points on those structures. optB88-vdW is close kin to rev-vdW-DF2, so their agreement shows little, and RPBE has no dispersion, so it binds large fragments too weakly. A star marks what is adsorbed. Each fragment is alone in its cell on a clean face, where a film that grows is crowded and rough. Energies are electronic, with no zero-point energy unless they say so. The slab is Co40Si80, with its lowest 72 atoms held, in a cell of 1.62 nm² by 25 Å, with a dipole correction. Its k-mesh is 2×2 shifted for structures and 2×2 shifted for energies, which are extrapolated from a Gaussian smearing of 0.2 eV. Each energy had a search for lower electronic states. rev-vdW-DF2's also tested for a magnet, and the other methods have spin only where it found one. Wavenumbers are with the slab held still, so by the reduced mass the stretch of a bond to one of its atoms is too low, by up to about half where that atom is much the lighter. Reactants and products are each at their lowest found, and apart, from runs that aren't among those timed here. For a metal complex that any cycle doses, a whole silane, H2, O2, O3 and N2O, that is only among the forms in which it lands from the gas. Atoms count as bonded within 1.22 times the sum of their covalent radii plus 0.1 Å, and hollows of different stacking aren't told apart.", "search": "The learned potential PET-MAD began 64 scans, and refined the lowest. Another learned potential climbed from 32 copies of the lowest tops. DFT tried 1 of the lowest paths, and a lower one may exist. Moves between sites and conformers are taken to be faster than the step. One calculator jumped between all these structures, which is the likely cause of any warning on its trajectory's energy.", "known_errors": ["Against 15 barriers of small molecules on Ru, Rh, Ir and NiAl, derived from measurements (three are those of functionals that match molecular beams, one of them RPBE), the mean absolute error was 0.41 eV (46% of the mean size) in rev-vdW-DF2, 0.50 (55%) in r²SCAN+rVV10, 0.35 (39%) in optB88-vdW and 0.16 (18%) in RPBE. On average rev-vdW-DF2 put the 7 from the gas 0.56 eV (77%) too low, the 5 splittings on the surface 0.29 eV (31%) too low and the 3 recombinations 0.28 eV (22%) too high. In rev-vdW-DF2, 29 differences between them of over 0.2 eV (0.87 on average) were 58% off, and 86% had the right sign. So rev-vdW-DF2 missed our pass mark (0.2 eV and 25%, with differences under 50% off and 85% right in sign). RPBE met it. Trends between faces are barely tested. No measured case had a halogen, a precursor or a large ligand, or was on Mo or a silicide.", "In all 26 whole reactions that were checked against tabulated enthalpies (of metal halides, carbonyls and RuO₄), all four methods put the way from the gaseous precursor to the film too far uphill, by a mean 1.6 to 1.9 eV a molecule (47% to 57% of the mean size). Their spread doesn't show this error, and how it's shared among the steps is unknown.", "A random 162 steps were searched again on PET-MAD alone, about three times as hard and from another seed. In rev-vdW-DF2 its top was over 0.1 eV lower (about 14% of a typical barrier) in 24, and that much higher in 11. Only 10 of the lower ones were converged saddles that lead to the products, and those were at most 0.5 eV lower.", "As a test of the program alone, VASP made r²SCAN+rVV10 single points on the same structures for 1099 steps of smaller fragments without spin. Its barriers differed from our DFT code's by a mean 0.004 eV (0.6% of their mean size), and by at most 0.03."], "outcome": "The top is a saddle that was converged on DFT's forces, with a negative curvature along its mode. DFT relaxations from its two sides gave the structures before and after it. Those could stop at 0.05 eV/Å, so either may be a shelf and no true minimum. It's the highest point of a path of several stages, not all of which DFT followed.", "top_above_the_reactants_eV": {"rev-vdW-DF2": 1.08, "r²SCAN+rVV10": 1.28, "optB88-vdW": 1.12, "RPBE": 1.01, "range": "0.27 eV, 24% of their mean size (0.20 eV without RPBE)"}, "reaction_energy_eV": {"rev-vdW-DF2": -2.24, "r²SCAN+rVV10": -2.14, "optB88-vdW": -2.19, "RPBE": -2.82, "range": "0.68 eV, 29% of their mean size (0.10 eV without RPBE)", "signs": "agree"}, "rates": {"about": "By transition-state theory, at kT/h over the highest in free energy of the top and the two sides, with no tunnelling, diffusion or count of equivalent paths. Where two fragments meet, a constant is per site, and is to be multiplied by both coverages. The adsorbate's atoms vibrate harmonically on a rigid slab, with imaginary modes and those under 50 cm⁻¹ raised to that, which understates the entropy of what is loosely bound.", "°C": [200, 300, 400], "forward": {"rev-vdW-DF2_zero_point_change_to_the_top_eV": -0.04, "rev-vdW-DF2_prefactor_over_the_top_at_300_°C_per_s": "1.5e+13", "log10_rate_constant_per_s": {"rev-vdW-DF2": [2.1, 4.1, 5.5], "r²SCAN+rVV10": [0.0, 2.3, 4.0], "optB88-vdW": [1.6, 3.7, 5.2], "RPBE": [2.8, 4.7, 6.0], "range": [2.8, 2.4, 2.0], "range_without_RPBE": [2.1, 1.8, 1.5]}}, "backward": {"rev-vdW-DF2_zero_point_change_to_the_top_eV": -0.2, "rev-vdW-DF2_prefactor_over_the_top_at_300_°C_per_s": "1.3e+12", "log10_rate_constant_per_s": {"rev-vdW-DF2": [-21.1, -15.3, -11.2], "r²SCAN+rVV10": [-22.2, -16.1, -11.9], "optB88-vdW": [-21.1, -15.2, -11.1], "RPBE": [-26.6, -19.8, -15.0], "range": [5.5, 4.6, 3.9], "range_without_RPBE": [1.1, 0.9, 0.8]}}}, "in_rev-vdW-DF2": {"apart": {"Co(Me-amd)2*": "Co to 1 Co and 1 Si; N to 1 Si (×2); C to 1 Co; N to 1 Co", "H*": "H to 1 Co and 1 Si", "Co(Me-amd)*": "Co to 4 Co and 6 Si; N to 1 Si", "HMe-amd*": "N to 1 Si; C to 1 Si; N to 1 Co"}, "along_the_path": {"before": {"eV_against_the_top_on_the_structures_mesh": -0.95, "parting_Co1–N21_Å": 1.9, "forming_N27–H32_Å": 2.52, "bonded": "Co to 1 Co and 1 Si; N to 1 Si (×2); C to 1 Co; N to 1 Co and 1 Si; H to 1 Co"}, "top": {"eV_against_the_top_on_the_structures_mesh": 0.0, "parting_Co1–N21_Å": 1.92, "forming_N27–H32_Å": 1.41, "bonded": "Co to 1 Co and 2 Si; N to 1 Si (×2); C to 1 Co; N to 1 Co; H to 1 Co"}, "after": {"eV_against_the_top_on_the_structures_mesh": -1.0, "parting_Co1–N21_Å": 1.97, "forming_N27–H32_Å": 1.03, "bonded": "Co to 1 Co and 2 Si; N to 1 Si (×2); C to 1 Co"}}, "at_the_top": {"bonds_to_the_slab_Å": {"Co1–Si(s)": [2.21, 2.86], "Co1–Co(s)": [2.61], "N6–Si(s)": [1.88], "C7–Co(s)": [2.0], "N12–Si(s)": [1.89], "N27–Co(s)": [2.16], "H32–Co(s)": [1.73]}, "own_bonds_Å": {"Co1–N6": 2.06, "C2–N6": 1.49, "N6–C7": 1.5, "C7–C8": 1.52, "Co1–N12": 1.97, "C7–N12": 1.5, "N12–C13": 1.47, "Co1–N21": 1.92, "C17–N21": 1.46, "N21–C22": 1.33, "C22–C23": 1.5, "C22–N27": 1.35, "N27–C28": 1.46, "Co1–H32": 1.73}, "bader_charge_e": -1.34, "bader_charges_e": {"Co1": 0.41, "C2": 0.27, "N6": -1.29, "C7": 0.35, "C8": 0.02, "N12": -1.27, "C13": 0.31, "C17": 0.33, "N21": -1.09, "C22": 0.99, "C23": 0.02, "N27": -1.07, "C28": 0.33}, "work_function_eV": {"clean": 5.1, "with_it": 3.71}, "d_band_centre_of_the_bonded_atoms_when_clean_eV": -1.16, "largest_move_of_a_slab_atom_Å": 0.3, "wavenumbers_cm-1": "1063i 58 77 89 107 109 129 142 158 160 176 180 189 196 220 229 243 258 264 278 295 302 330 339 348 369 378 387 415 479 501 524 537 554 606 647 714 779 794 944 971 988 1004 1009 1037 1042 1053 1077 1081 1088 1091 1096 1100 1123 1127 1165 1176 1205 1344 1348 1361 1381 1384 1389 1407 1410 1414 1416 1423 1427 1433 1436 1441 1442 1443 1451 1465 1500 2894 2896 2905 2911 2915 2932 2965 2969 2974 2983 2985 2986 2997 2997 3033 3034 3051 3071", "structure_Å": "Co1 0.00 0.00 1.54; C2 -0.63 -2.43 2.69; H3 -1.68 -2.46 2.38; H4 -0.52 -1.69 3.51; H5 -0.35 -3.42 3.07; N6 0.20 -2.05 1.51; C7 1.68 -1.95 1.73; C8 2.21 -2.76 2.89; H9 1.91 -3.81 2.78; H10 1.84 -2.39 3.87; H11 3.31 -2.75 2.91; N12 1.89 -0.46 1.82; C13 2.84 0.01 2.84; H14 2.41 -0.10 3.85; H15 3.78 -0.56 2.78; H16 3.08 1.06 2.66; C17 0.74 2.43 3.15; H18 0.40 3.48 3.16; H19 1.07 2.16 4.16; H20 1.60 2.39 2.47; N21 -0.30 1.52 2.67; C22 -1.57 1.80 2.96; C23 -1.94 2.95 3.85; H24 -1.69 3.89 3.34; H25 -3.01 2.96 4.07; H26 -1.38 2.93 4.80; N27 -2.52 1.05 2.37; C28 -3.84 0.90 2.97; H29 -3.78 0.94 4.07; H30 -4.24 -0.08 2.69; H31 -4.55 1.66 2.61; H32 -1.70 0.04 1.82; Co(s) -2.19 0.66 0.27; Si(s) 0.00 1.51 -0.07; Si(s) 2.42 -0.16 0.03; Si(s) 0.19 -3.16 0.00; Co(s) 2.45 -2.49 -0.04"}}, "notes": ["Whatever has over nine atoms other than H is in a wider cell than the rest. Each energy is taken against its own cell's clean slab."], "run_times": ["a search for a fragment's poses with the learned potential PET-MAD (151 atoms): 4,709 s on 16 vCPUs (AMD EPYC).", "a search for a step's saddles with the learned potential PET-MAD (152 atoms): 9,153 s on 16 vCPUs (AMD EPYC).", "rev-vdW-DF2 search for a saddle and its ends in our DFT code, with the learned potential PET-MAD choosing the steps (152 atoms): 4,727 s on 16 vCPUs (Intel Xeon).", "rev-vdW-DF2 relaxation of a slab in our DFT code (120 atoms): 55 s on 16 vCPUs (AMD EPYC).", "rev-vdW-DF2 single point on a slab in our DFT code, with a search for lower electronic states, 3 runs (120 to 152 atoms): 35 to 497 s each on 16 vCPUs (AMD EPYC).", "r²SCAN+rVV10 single point on a slab in our DFT code, with a search for lower electronic states, 2 runs (120 to 152 atoms): 339 to 474 s each on 16 vCPUs (Intel Xeon).", "optB88-vdW single point on a slab in our DFT code, with a search for lower electronic states, 2 runs (120 to 152 atoms): 44 to 75 s each on 16 vCPUs (AMD EPYC).", "RPBE single point on a slab in our DFT code, with a search for lower electronic states, 2 runs (120 to 152 atoms): 54 to 92 s each on 16 vCPUs (AMD EPYC, Intel Xeon).", "searches for saddles and their ends with a learned potential, and not DFT (152 atoms): 12 s on one shared H100.", "rev-vdW-DF2 force constants of an adsorbate by finite differences in our DFT code, 6 runs (152 atoms): 680 to 1,782 s each on 16 vCPUs (AMD EPYC, Intel Xeon)."]}